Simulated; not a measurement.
{"series": "Monolayers of CuInP₂S₆'s type, with X, Bi and S", "what_changes": "the element X", "about": "These values are gathered from the members' own records, and the series may have further members that aren't given here. A pair of members is compared in the methods that have both. The methods disagree on it if two put it in opposite orders, each by more than any stated margin, and it's otherwise too close to tell if one is within that margin. Signs are counted likewise. A percentage is null where the mean size is within the margin. Agreement between methods doesn't show that they're right.", "quantities": [{"quantity": "the size of the polarisation, in pC/m", "methods_and_checks": ["Plane-wave PAW DFT in VASP, for free-standing layers with static nuclei, each in its method's own structure. Any values in HSE06 or the RPA are instead single points on the r²SCAN+rVV10 structures. Each layer's type of structure is assumed, and it may never have been made in that form. The cell is hexagonal, with 10 atoms. The polar shift is the height of the mobile ion (Cu or Ag) over the middle of the chalcogens' two planes. The barrier is the top of the path over the polar form, with that form's lattice held. Polarisations, energies and gaps weren't checked against measurements. r²SCAN+rVV10's polar displacements are 21% off those measured in bulk crystals."], "members": [{"member": "AgBiP₂S₆", "PBEsol": 0.9, "LDA": 1.04, "r²SCAN+rVV10": 0.0, "r²SCAN": 0.0}, {"member": "CuBiP₂S₆", "note": "In r²SCAN and LDA another form lies lower.", "r²SCAN+rVV10": 2.49, "r²SCAN": 2.49, "PBEsol": 2.42, "LDA": 2.37, "HSE06": 2.51}], "agreement": {"margin": 0.1, "all methods": {"on_each_member's_sign": {"agree": 1, "disagree": 0, "too_close_to_tell": 1}, "on_each_pair's_order": {"agree": 1, "disagree": 0}}, "LDA against PBEsol": {"on_each_member's_sign": {"agree": 2, "disagree": 0}, "on_each_pair's_order": {"agree": 1, "disagree": 0}, "mean_difference": 0.045, "mean_absolute_difference_as_percent_of_the_mean_size": 5.7, "mean_absolute_difference_in_changes_between_members_as_percent_of_their_mean_size": 12.5}, "r²SCAN+rVV10 against PBEsol": {"on_each_member's_sign": {"agree": 1, "disagree": 0, "too_close_to_tell": 1}, "on_each_pair's_order": {"agree": 1, "disagree": 0}, "mean_difference": -0.415, "mean_absolute_difference_as_percent_of_the_mean_size": 29.2, "mean_absolute_difference_in_changes_between_members_as_percent_of_their_mean_size": 63.8}, "r²SCAN against PBEsol": {"on_each_member's_sign": {"agree": 1, "disagree": 0, "too_close_to_tell": 1}, "on_each_pair's_order": {"agree": 1, "disagree": 0}, "mean_difference": -0.415, "mean_absolute_difference_as_percent_of_the_mean_size": 29.2, "mean_absolute_difference_in_changes_between_members_as_percent_of_their_mean_size": 63.8}}}, {"quantity": "the barrier to uniform reversal with the lattice held, in meV per cell", "methods_and_checks": ["Plane-wave PAW DFT in VASP, for free-standing layers with static nuclei, each in its method's own structure. Any values in HSE06 or the RPA are instead single points on the r²SCAN+rVV10 structures. Each layer's type of structure is assumed, and it may never have been made in that form. The cell is hexagonal, with 10 atoms. The polar shift is the height of the mobile ion (Cu or Ag) over the middle of the chalcogens' two planes. The barrier is the top of the path over the polar form, with that form's lattice held. Polarisations, energies and gaps weren't checked against measurements. r²SCAN+rVV10's polar displacements are 21% off those measured in bulk crystals."], "members": [{"member": "AgBiP₂S₆", "PBEsol": 9.3, "LDA": 27.77}, {"member": "CuBiP₂S₆", "note": "In r²SCAN and LDA another form lies lower.", "r²SCAN+rVV10": 186.65, "r²SCAN": 213.0, "PBEsol": 162.61, "LDA": 162.97, "HSE06": 199.52}], "agreement": {"margin": 0.5, "all methods": {"on_each_member's_sign": {"agree": 2, "disagree": 0}, "on_each_pair's_order": {"agree": 1, "disagree": 0}}, "LDA against PBEsol": {"on_each_member's_sign": {"agree": 2, "disagree": 0}, "on_each_pair's_order": {"agree": 1, "disagree": 0}, "mean_difference": 9.41, "mean_absolute_difference_as_percent_of_the_mean_size": 11.0, "mean_absolute_difference_in_changes_between_members_as_percent_of_their_mean_size": 11.8}}}, {"quantity": "the energy with no polar shift over the polar form's, on that form's lattice, in meV per cell", "methods_and_checks": ["Plane-wave PAW DFT in VASP, for free-standing layers with static nuclei, each in its method's own structure. Any values in HSE06 or the RPA are instead single points on the r²SCAN+rVV10 structures. Each layer's type of structure is assumed, and it may never have been made in that form. The cell is hexagonal, with 10 atoms. The polar shift is the height of the mobile ion (Cu or Ag) over the middle of the chalcogens' two planes. The barrier is the top of the path over the polar form, with that form's lattice held. Polarisations, energies and gaps weren't checked against measurements. r²SCAN+rVV10's polar displacements are 21% off those measured in bulk crystals."], "members": [{"member": "AgBiP₂S₆", "r²SCAN+rVV10": -0.3, "r²SCAN": -0.02, "PBEsol": 9.3, "LDA": 27.77}, {"member": "CuBiP₂S₆", "note": "In r²SCAN and LDA another form lies lower.", "r²SCAN+rVV10": 249.23, "r²SCAN": 301.33, "PBEsol": 207.43, "LDA": 198.11, "HSE06": 229.77}], "agreement": {"margin": 0.5, "all methods": {"on_each_member's_sign": {"agree": 1, "disagree": 0, "too_close_to_tell": 1}, "on_each_pair's_order": {"agree": 1, "disagree": 0}}, "r²SCAN against r²SCAN+rVV10": {"on_each_member's_sign": {"agree": 1, "disagree": 0, "too_close_to_tell": 1}, "on_each_pair's_order": {"agree": 1, "disagree": 0}, "mean_difference": 26.2, "mean_absolute_difference_as_percent_of_the_mean_size": 21.0, "mean_absolute_difference_in_changes_between_members_as_percent_of_their_mean_size": 20.8}, "PBEsol against r²SCAN+rVV10": {"on_each_member's_sign": {"agree": 1, "disagree": 0, "too_close_to_tell": 1}, "on_each_pair's_order": {"agree": 1, "disagree": 0}, "mean_difference": -16.1, "mean_absolute_difference_as_percent_of_the_mean_size": 20.6, "mean_absolute_difference_in_changes_between_members_as_percent_of_their_mean_size": 20.6}, "LDA against r²SCAN+rVV10": {"on_each_member's_sign": {"agree": 1, "disagree": 0, "too_close_to_tell": 1}, "on_each_pair's_order": {"agree": 1, "disagree": 0}, "mean_difference": -11.5, "mean_absolute_difference_as_percent_of_the_mean_size": 31.7, "mean_absolute_difference_in_changes_between_members_as_percent_of_their_mean_size": 31.7}}}, {"quantity": "the polar shift, in Å", "methods_and_checks": ["Plane-wave PAW DFT in VASP, for free-standing layers with static nuclei, each in its method's own structure. Any values in HSE06 or the RPA are instead single points on the r²SCAN+rVV10 structures. Each layer's type of structure is assumed, and it may never have been made in that form. The cell is hexagonal, with 10 atoms. The polar shift is the height of the mobile ion (Cu or Ag) over the middle of the chalcogens' two planes. The barrier is the top of the path over the polar form, with that form's lattice held. Polarisations, energies and gaps weren't checked against measurements. r²SCAN+rVV10's polar displacements are 21% off those measured in bulk crystals."], "members": [{"member": "AgBiP₂S₆", "r²SCAN": 0.002, "PBEsol": 0.486, "LDA": 0.61}, {"member": "CuBiP₂S₆", "note": "In r²SCAN and LDA another form lies lower.", "r²SCAN+rVV10": 1.355, "r²SCAN": 1.386, "PBEsol": 1.349, "LDA": 1.35}], "agreement": {"margin": 0.01, "all methods": {"on_each_member's_sign": {"agree": 1, "disagree": 0, "too_close_to_tell": 1}, "on_each_pair's_order": {"agree": 1, "disagree": 0}}, "PBEsol against r²SCAN": {"on_each_member's_sign": {"agree": 1, "disagree": 0, "too_close_to_tell": 1}, "on_each_pair's_order": {"agree": 1, "disagree": 0}, "mean_difference": 0.224, "mean_absolute_difference_as_percent_of_the_mean_size": 37.5, "mean_absolute_difference_in_changes_between_members_as_percent_of_their_mean_size": 37.6}, "LDA against r²SCAN": {"on_each_member's_sign": {"agree": 1, "disagree": 0, "too_close_to_tell": 1}, "on_each_pair's_order": {"agree": 1, "disagree": 0}, "mean_difference": 0.286, "mean_absolute_difference_as_percent_of_the_mean_size": 46.4, "mean_absolute_difference_in_changes_between_members_as_percent_of_their_mean_size": 46.5}}}, {"quantity": "the gap, in eV", "methods_and_checks": ["Plane-wave PAW DFT in VASP, for free-standing layers with static nuclei, each in its method's own structure. Any values in HSE06 or the RPA are instead single points on the r²SCAN+rVV10 structures. Each layer's type of structure is assumed, and it may never have been made in that form. The cell is hexagonal, with 10 atoms. The polar shift is the height of the mobile ion (Cu or Ag) over the middle of the chalcogens' two planes. The barrier is the top of the path over the polar form, with that form's lattice held. Polarisations, energies and gaps weren't checked against measurements. r²SCAN+rVV10's polar displacements are 21% off those measured in bulk crystals."], "members": [{"member": "AgBiP₂S₆", "r²SCAN+rVV10": 2.228, "r²SCAN": 2.237, "PBEsol": 1.981, "LDA": 1.983, "HSE06": 2.789}, {"member": "CuBiP₂S₆", "note": "In r²SCAN and LDA another form lies lower.", "r²SCAN+rVV10": 2.337, "r²SCAN": 2.348, "PBEsol": 2.042, "LDA": 2.013, "HSE06": 2.93}], "agreement": {"margin": 0.02, "all methods": {"on_each_member's_sign": {"agree": 2, "disagree": 0}, "on_each_pair's_order": {"agree": 1, "disagree": 0}}, "r²SCAN against r²SCAN+rVV10": {"on_each_member's_sign": {"agree": 2, "disagree": 0}, "on_each_pair's_order": {"agree": 1, "disagree": 0}, "mean_difference": 0.01, "mean_absolute_difference_as_percent_of_the_mean_size": 0.4, "mean_absolute_difference_in_changes_between_members_as_percent_of_their_mean_size": 1.8}, "PBEsol against r²SCAN+rVV10": {"on_each_member's_sign": {"agree": 2, "disagree": 0}, "on_each_pair's_order": {"agree": 1, "disagree": 0}, "mean_difference": -0.271, "mean_absolute_difference_as_percent_of_the_mean_size": 11.9, "mean_absolute_difference_in_changes_between_members_as_percent_of_their_mean_size": 44.0}, "LDA against r²SCAN+rVV10": {"on_each_member's_sign": {"agree": 2, "disagree": 0}, "on_each_pair's_order": {"agree": 1, "disagree": 0}, "mean_difference": -0.285, "mean_absolute_difference_as_percent_of_the_mean_size": 12.5, "mean_absolute_difference_in_changes_between_members_as_percent_of_their_mean_size": 72.5}, "HSE06 against r²SCAN+rVV10": {"on_each_member's_sign": {"agree": 2, "disagree": 0}, "on_each_pair's_order": {"agree": 1, "disagree": 0}, "mean_difference": 0.577, "mean_absolute_difference_as_percent_of_the_mean_size": 25.3, "mean_absolute_difference_in_changes_between_members_as_percent_of_their_mean_size": 29.4}}}]}